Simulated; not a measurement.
{"formula": "BiCd2O2(AsO4)", "space_group": "Cmc2_1", "property": "spin–orbit splittings at the band edges", "method": {"name": "r²SCAN with spin–orbit coupling", "program": "dft", "known_error": "In our tests on 11 semiconductors with no atom heavier than tellurium, r²SCAN's split-off energies were typically 5% under the measured ones (in Carrier and Wei, arXiv:cond-mat/0403409), while its gaps are usually too narrow, and its spin splittings have had only one test against measurement (Sakano et al., arXiv:1205.3005)."}, "notes": ["The bands, and so the gap, were made self-consistent with spin–orbit coupling, with no atom moved.", "Coordinates of k are in the reciprocal axes of the conventional cell."], "structure": {"cell": {"a": 8.658, "b": 11.981, "c": 5.462}, "sites": [["Bi", "4a", 0, 0.0943, 0], ["Cd", "8b", 0.1961, 0.3961, 0.0049], ["As", "4a", 0, 0.3172, 0.5444], ["O", "4a", 0, 0.3212, 0.2327], ["O", "4a", 0, 0.444, 0.6856], ["O", "8b", 0.1544, 0.0021, 0.2596], ["O", "8b", 0.1609, 0.2537, 0.6526]], "relaxed_in": "r²SCAN", "starting_structure": "a calculated one from the Materials Project"}, "values": {"r²SCAN_gap_without_the_coupling_eV": 2.83, "r²SCAN_gap_with_the_coupling_eV": 2.86, "valence_top_at": "near k = (0.5, 0.5, 0.04)", "conduction_bottom_at": "Γ", "valence_spin_splitting_meV": 13, "valence_spin_splitting_coefficient_α_eV_Å": 0.15, "conduction_spin_splitting_meV": 0, "conduction_spin_splitting_coefficient_α_eV_Å": 0.09}, "ground_state": {"method": "r²SCAN", "program": "dft", "energy_above_hull_meV_per_atom": 0, "magnetic_order": "none"}, "notes_on_the_results": {"notes": ["Without the coupling, neither edge is a threefold level that lies clear of the other bands, so no split-off energy is given.", "Spins at the valence edge: the band's two branches lie 13 meV apart. The edge lies 0.048 Å⁻¹ from the zone-boundary point k = (0.5, 0.5, 0), where time reversal makes them meet, and 2.2 meV higher than the band there. Near that point they part by 2αk, with a linear coefficient α of 0.15 eV Å along [0 0 1] and next to nothing across it. The spins keep mostly to one axis, along [0 0 1]. Their component along it makes up 99% of their squared length, with each direction of k weighted by its splitting squared. Rashba's pattern makes up 0% of the spins' squared length, with the same weights.", "Spins at the conduction edge: the band's two branches lie within 1 meV of each other. Near Γ they part by 2αk, with a linear coefficient α of 0.09 eV Å along [0 1 0], 0.07 along [1 0 0], and next to nothing at right angles to both. The spins circle round the point at right angles to k, in Rashba's pattern. Their component along any one axis makes up at most 63% of their squared length, with each direction of k weighted by its splitting squared. Rashba's pattern makes up 98% of the spins' squared length, with the same weights.", "The remaining notes are on the crystal's structure and ground state.", "Without spin–orbit coupling, a wide gap in r²SCAN of an oxide of Bi is typically within about 10% of the measured edge of absorption."]}, "run_times": {"this_property": ["r²SCAN+SOC single point with band energies (20 atoms, 45 k-points, with a search for the band edges over many further k-points): 83 s on 16 vCPUs (AMD EPYC)."]}}